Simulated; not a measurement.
{"formula": "Sn2Se3S", "space_group": "P-1", "property": "band gap", "method": {"name": "HSE06, without phonons or spin–orbit coupling, but for the values that name the coupling", "program": "dft", "known_error": "In our tests on 150 semiconductors to which it gave 1 to 4 eV, HSE06 missed the measured gap by 0.3 eV on average, and was up to about 1 eV too narrow in ionic ones."}, "notes": ["HSE06's band edges were sought on its k-mesh, at points where the ground state's bands lie at or near their edges, and where its own levels pointed to a narrower gap. So a place that symmetry doesn't fix is usually taken from those bands, and is only rough.", "The change that spin–orbit coupling makes to the gap is from HSE06 made self-consistent with it.", "Coordinates of k are in the reciprocal axes of the conventional cell."], "structure": {"cell": {"a": 6.661, "b": 7.566, "c": 7.566, "alpha": 60.01, "beta": 73.25, "gamma": 89.72}, "sites": [["Sn", "2i", 0.0006, 0.0001, 0.2527], ["Sn", "2i", 0.001, 0.502, 0.7486], ["Se", "2i", 0.251, 0.8739, 0.9988], ["Se", "2i", 0.2525, 0.3744, 0.4983], ["Se", "2i", 0.2526, 0.3753, 0.9988], ["S", "2i", 0.2273, 0.8705, 0.5073]], "relaxed_in": "r²SCAN+rVV10", "starting_structure": "a calculated one from the Open Quantum Materials Database"}, "values": {"band_gap_eV": 1.11, "gap_type": "indirect", "valence_top_at": "near k = (0.5, −0.33, 0)", "conduction_bottom_at": "zone-boundary point k = (0.5, 0, 0)", "least_direct_gap_eV": 1.2, "least_direct_gap_at": "zone-boundary point k = (0.5, 0, 0)", "band_gap_with_spin_orbit_eV": 1.07, "least_direct_gap_with_spin_orbit_eV": 1.12}, "ground_state": {"method": "r²SCAN+rVV10", "program": "dft", "energy_above_hull_meV_per_atom": 10, "band_gap_eV": 0.71, "band_gap_with_spin_orbit_eV": 0.66, "magnetic_order": "none"}, "run_times": {"this_property": ["HSE06 single point with band energies (12 atoms, 48 k-points, bands at 8 k-points): 35 s on 32 vCPUs (AMD EPYC).", "HSE06 single point with band energies (12 atoms, 18 k-points, bands at 2 k-points): 22 s on 16 vCPUs (AMD EPYC).", "HSE06+SOC single point with band energies (12 atoms, 18 k-points, bands at 2 k-points): 1.7 min on 32 vCPUs (AMD EPYC).", "Together these used 80 vCPU-minutes."]}}